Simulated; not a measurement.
{"formula": "KSnPS4", "space_group": "P2_1/c", "property": "point defect", "of": {"defect": "F on S's site", "site": ["S", "4e", 0.3886, 0.75, 0.8494]}, "method": {"name": "HSE06 supercell at one k-point, with the atoms held where r²SCAN left them after a search in PBEsol, and corrected for its size", "program": "VASP 6.6.1, with our DFT code for the band gap and the permittivities, and pydefect 0.10.1 for the correction", "known_error": "Twenty donors' levels were 0.13 eV from measured ones on average, but the eight deeper than 0.1 eV were 0.3 off and the worst 1.2."}, "notes": ["Only the nearest neighbours are listed, so longer bonds may be left out.", "The remaining notes are on the crystal's structure and ground state.", "The gap in r²SCAN is typically 20 to 30% too narrow, by our tests."], "caution": "Some of these results are doubtful; see the notes after them.", "values": {"host_band_gap_eV": 2.56, "stable_charges": [1, -1], "transition_levels": [{"charges": "+1/-1", "above_valence_band_eV": 1.38, "below_conduction_band_eV": 1.18}]}, "structure": {"cell": {"a": 6.928, "b": 12.227, "c": 11.417, "beta": 128.96}, "sites": [["K", "4e", 0.1074, 0.1049, 0.3716], ["Sn", "4e", 0.299, 0.6285, 0.6148], ["P", "4e", 0.3437, 0.1621, 0.1336], ["S", "4e", 0.1293, 0.2354, 0.6458], ["S", "4e", 0.127, 0.0833, 0.9276], ["S", "4e", 0.3886, 0.75, 0.8494], ["S", "4e", 0.4911, 0.5466, 0.1963]], "relaxed_in": "r²SCAN", "starting_structure": "a measured one from the Crystallography Open Database"}, "ground_state": {"method": "r²SCAN", "program": "our DFT code", "energy_above_hull_meV_per_atom": 0, "magnetic_order": "none"}, "notes_on_the_results": {"notes": ["Charges from +1 to −1 were calculated, in a supercell of 56 atoms whose images lie 11.1 Å apart. There, at one mean-value k-point, away from Γ, VASP relaxed 13 defect structures with PBEsol, and then, with r²SCAN, the best at each charge that the defect held. A relaxation stops, often at its first step in the second functional, once it is predicted to gain under 4 meV more in the first or 8 meV in the second, and that gain is counted. One that runs out of steps may have up to 50 meV left. The size correction (after Kumagai and Oba) uses a static permittivity of 7 to 31 by axis. Of three sites it is on the one that is lowest at a charge of +1, by 0.11 and 0.12 eV in PBEsol. Its other charges were started only there, and on another site its levels may differ. Of the four sites that S has, only three were calculated.", "VASP then ran HSE06 on four of the defect's structures and on the perfect cell, with the atoms held. Those are the states that were stable in r²SCAN or might become so, and the hybrid hasn't tested any other charge. The valence-band top is the perfect cell's highest level, moved by r²SCAN's step from its k-point to the true top, and the gap of 2.6 eV is HSE06's by our DFT code. These values leave out spin–orbit coupling, which narrows the ground state's gap by 0.02 eV.", "As the Fermi level rises through the gap, the defect's charge goes from +1 to −1. (+1/−1) lies 1.38 eV above the valence-band top and 1.18 eV below the conduction-band bottom. It takes more than one electron at once (negative U), and there the charge 0 lies 0.80 eV higher.", "Counting from the valence-band top, the study from r²SCAN's energies, in the same gap, has (+1/−1) at 1.26 eV.", "At a charge of +1, it has 1 P at 1.62 Å, where S had 1 P at 2.04 Å and 1 Sn at 2.77 Å (of which 1 Sn is now 3.58 Å away), and lies 0.7 Å off the site. At a charge of −1, it has 1 Sn at 2.10 Å and 2 K at 2.70 Å, where S had 1 P at 2.04 Å and 1 Sn at 2.77 Å (of which 1 P is now 3.48 Å away), and lies 1.9 Å off the site.", "HSE06 often makes so wide a gap too narrow, by a few tenths of an eV or, in the widest, by over 2 eV, so levels may lie further from one edge or both than is given, and one just inside the true gap may be missed.", "The remaining notes are on the crystal's structure and ground state.", "Its volume ends 8% larger than in the measured structure from which it began, which is beyond the usual error."]}, "run_times": {"this_property": ["Our DFT code, r²SCAN single point (28 atoms, 12 k-points): 18 s on 4 vCPUs (Intel Xeon 6975P-C).", "Our DFT code, HSE06 single point with band energies (28 atoms, 12 k-points, bands at 1 k-point): 3.4 min on 32 vCPUs (Intel Xeon).", "Our DFT code, r²SCAN single point with band energies (28 atoms, 45 k-points, bands at 4 k-points): 25 s on 4 vCPUs (AMD EPYC 9R45).", "Our DFT code, r²SCAN DFPT Γ-point phonons, permittivity and Born charges with their ground state (28 atoms, 24 k-points, further k-points of its own for the field's response): 8 s on one H100 GPU.", "Our DFT code, r²SCAN DFPT Γ-point phonons with their ground state (28 atoms, 84 k-points): 4.1 min on 16 vCPUs (AMD EPYC).", "pydefect, finite-size charge corrections, 18 runs: 2 to 4 s each on 4 vCPUs, summing to 46 s.", "Its runs, timed or not, include those on the perfect crystal, and the semilocal search for the defect's structures."]}}